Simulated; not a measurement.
{"formula": "Bi3SbTe6", "space_group": "R-3m", "property": "infrared spectrum", "method": {"name": "r²SCAN+rVV10, from the harmonic vibrations at Γ and the Born charges, with the response to a field in r²SCAN", "program": "dft", "known_error": "In our tests of r²SCAN on 200 measured infrared and Raman lines of 41 crystals, half of the frequencies were within 1.6% and nine in ten within 7%, soft ones worst, but no intensity was compared with a measurement."}, "notes": ["By symmetry, the optical modes are 6A1g + 8Eg, seen in Raman spectra alone; 8A2u + 11Eu, seen in infrared spectra alone; and 3A1u + 2A2g, seen in neither.", "The lines are at their harmonic, transverse frequencies. Stability away from Γ wasn't calculated. Intensities are areas, averaged over directions and for a mole of the formula as it's written. A relative one has the largest as 100, and is null where symmetry forbids the line. Brackets give the direction of the field that is absorbed. Only the main shares of the kinetic energy are given. A line with no motion named may still stretch bonds.", "The remaining notes are on the crystal's structure and ground state.", "The ground state's band edges weren't searched for again with spin–orbit coupling, so its gap with that may be too wide. The ground state's two gaps alone don't show whether spin–orbit coupling has inverted the bands.", "Without spin–orbit coupling, the gap in r²SCAN+rVV10 of a compound of Pb, Bi or Po can be far wider than the real one, as it is in PbTe and Bi₂Te₃.", "With spin–orbit coupling a gap in r²SCAN+rVV10 is usually too narrow, unless the bands are inverted, so it needn't be nearer the real one than the gap without."], "caution": "Some of these results are doubtful; see the notes after them.", "structure": {"cell": {"a": 8.737, "c": 31.327}, "sites": [["Bi", "18h", 0.1659, 0.8341, 0.7316], ["Sb", "6c", 0, 0, 0.3972], ["Te", "3a", 0, 0, 0], ["Te", "6c", 0, 0, 0.2126], ["Te", "9e", 0.5, 0, 0], ["Te", "18h", 0.162, 0.838, 0.5481]], "relaxed_in": "r²SCAN+rVV10", "starting_structure": "an ordered model of a disordered alloy, made by putting other elements into a structure from the Materials Project or the Crystallography Open Database and relaxing it with the learned potential PET-OMat"}, "values": {"infrared_active_lines": 19, "strongest_line_cm-1": 70, "its_intensity_km_per_mol": 3069, "total_intensity_km_per_mol": 5649, "highest_polar_longitudinal_frequency_cm-1": 150, "lines": [{"frequency_cm-1": 34, "symmetry": "Eu (⊥ c)", "relative_intensity": 0, "raman_active": false, "kinetic_energy": "Bi 82%, Te 18%"}, {"frequency_cm-1": 36, "symmetry": "A2u (∥ c)", "relative_intensity": 0, "raman_active": false, "kinetic_energy": "Sb 58%, Bi 23%, Te 18%"}, {"frequency_cm-1": 38, "symmetry": "A1u", "relative_intensity": null, "raman_active": false, "kinetic_energy": "Bi 79%, Te 21%"}, {"frequency_cm-1": 40, "symmetry": "Eg", "relative_intensity": null, "raman_active": true, "kinetic_energy": "Bi 63%, Te 29%"}, {"frequency_cm-1": 42, "symmetry": "Eu (⊥ c)", "relative_intensity": 0, "raman_active": false, "kinetic_energy": "Bi 58%, Te 28%"}, {"frequency_cm-1": 50, "symmetry": "A2g", "relative_intensity": null, "raman_active": false, "kinetic_energy": "Bi 70%, Te 30%"}, {"frequency_cm-1": 51, "symmetry": "Eg", "relative_intensity": null, "raman_active": true, "kinetic_energy": "Bi 74%, Te 25%"}, {"frequency_cm-1": 53, "symmetry": "Eg", "relative_intensity": null, "raman_active": true, "kinetic_energy": "Bi 50%, Te 35%"}, {"frequency_cm-1": 55, "symmetry": "A2u (∥ c)", "relative_intensity": 0, "raman_active": false, "kinetic_energy": "Bi 53%, Te 46%"}, {"frequency_cm-1": 55, "symmetry": "A1g", "relative_intensity": null, "raman_active": true, "kinetic_energy": "Te 36%, Bi 33%, Sb 31%"}, {"frequency_cm-1": 56, "symmetry": "Eu (⊥ c)", "relative_intensity": 56, "raman_active": false, "kinetic_energy": "Te 60%, Bi 39%"}, {"frequency_cm-1": 63, "symmetry": "A1g", "relative_intensity": null, "raman_active": true, "kinetic_energy": "Te 54%, Bi 27%, Sb 19%"}, {"frequency_cm-1": 70, "symmetry": "Eu (⊥ c)", "relative_intensity": 100, "raman_active": false, "kinetic_energy": "Te 54%, Sb 34%", "motion": "stretches Bi–Te"}, {"frequency_cm-1": 72, "symmetry": "A1g", "relative_intensity": null, "raman_active": true, "kinetic_energy": "Bi 52%, Te 45%"}, {"frequency_cm-1": 75, "symmetry": "Eg", "relative_intensity": null, "raman_active": true, "kinetic_energy": "Te 65%, Bi 21%"}, {"frequency_cm-1": 75, "symmetry": "A2u (∥ c)", "relative_intensity": 0, "raman_active": false, "kinetic_energy": "Te 94%", "motion": "stretches Sb–Te"}, {"frequency_cm-1": 79, "symmetry": "Eu (⊥ c)", "relative_intensity": 1, "raman_active": false, "kinetic_energy": "Te 70%, Sb 15%", "motion": "stretches Bi–Te"}, {"frequency_cm-1": 84, "symmetry": "A1u", "relative_intensity": null, "raman_active": false, "kinetic_energy": "Te 82%, Bi 18%", "motion": "stretches Bi–Te"}, {"frequency_cm-1": 86, "symmetry": "Eu (⊥ c)", "relative_intensity": 2, "raman_active": false, "kinetic_energy": "Te 86%", "motion": "stretches Bi–Te"}, {"frequency_cm-1": 95, "symmetry": "A2g", "relative_intensity": null, "raman_active": false, "kinetic_energy": "Te 70%, Bi 30%", "motion": "stretches Bi–Te"}, {"frequency_cm-1": 96, "symmetry": "Eg", "relative_intensity": null, "raman_active": true, "kinetic_energy": "Te 65%, Bi 22%", "motion": "stretches Bi–Te"}, {"frequency_cm-1": 99, "symmetry": "Eu (⊥ c)", "relative_intensity": 1, "raman_active": false, "kinetic_energy": "Te 95%", "motion": "stretches Sb–Te and Bi–Te"}, {"frequency_cm-1": 102, "symmetry": "A2u (∥ c)", "relative_intensity": 0, "raman_active": false, "kinetic_energy": "Te 97%", "motion": "stretches Bi–Te"}, {"frequency_cm-1": 103, "symmetry": "Eu (⊥ c)", "relative_intensity": 3, "raman_active": false, "kinetic_energy": "Te 97%", "motion": "stretches Bi–Te"}, {"frequency_cm-1": 103, "symmetry": "A2u (∥ c)", "relative_intensity": 0, "raman_active": false, "kinetic_energy": "Te 87%", "motion": "stretches Sb–Te and Bi–Te"}, {"frequency_cm-1": 104, "symmetry": "Eu (⊥ c)", "relative_intensity": 0, "raman_active": false, "kinetic_energy": "Te 97%", "motion": "stretches Bi–Te"}, {"frequency_cm-1": 104, "symmetry": "A1u", "relative_intensity": null, "raman_active": false, "kinetic_energy": "Te 97%", "motion": "stretches Bi–Te"}, {"frequency_cm-1": 107, "symmetry": "A1g", "relative_intensity": null, "raman_active": true, "kinetic_energy": "Te 75%"}, {"frequency_cm-1": 108, "symmetry": "Eg", "relative_intensity": null, "raman_active": true, "kinetic_energy": "Te 80%, Bi 18%", "motion": "stretches Bi–Te"}, {"frequency_cm-1": 111, "symmetry": "Eg", "relative_intensity": null, "raman_active": true, "kinetic_energy": "Te 69%, Bi 22%", "motion": "stretches Bi–Te"}, {"frequency_cm-1": 112, "symmetry": "A2u (∥ c)", "relative_intensity": 6, "raman_active": false, "kinetic_energy": "Te 94%", "motion": "stretches Bi–Te"}, {"frequency_cm-1": 112, "symmetry": "Eu (⊥ c)", "relative_intensity": 0, "raman_active": false, "kinetic_energy": "Te 89%", "motion": "stretches Bi–Te"}, {"frequency_cm-1": 123, "symmetry": "A2u (∥ c)", "relative_intensity": 0, "raman_active": false, "kinetic_energy": "Te 63%, Bi 32%", "motion": "stretches Bi–Te"}, {"frequency_cm-1": 125, "symmetry": "Eu (⊥ c)", "relative_intensity": 1, "raman_active": false, "kinetic_energy": "Te 55%, Bi 25%, Sb 20%"}, {"frequency_cm-1": 135, "symmetry": "A1g", "relative_intensity": null, "raman_active": true, "kinetic_energy": "Bi 49%, Te 45%", "motion": "stretches Bi–Te"}, {"frequency_cm-1": 140, "symmetry": "Eg", "relative_intensity": null, "raman_active": true, "kinetic_energy": "Sb 37%, Te 33%, Bi 31%", "motion": "stretches Sb–Te and Bi–Te"}, {"frequency_cm-1": 141, "symmetry": "A2u (∥ c)", "relative_intensity": 9, "raman_active": false, "kinetic_energy": "Te 51%, Bi 27%, Sb 22%", "motion": "stretches Bi–Te and Sb–Te"}, {"frequency_cm-1": 154, "symmetry": "A1g", "relative_intensity": null, "raman_active": true, "kinetic_energy": "Te 46%, Sb 30%, Bi 25%", "motion": "stretches Sb–Te and Bi–Te"}]}, "ground_state": {"method": "r²SCAN+rVV10", "program": "dft", "energy_above_hull_meV_per_atom": 0, "magnetic_order": "none"}, "notes_on_the_results": {"notes": ["The Born charges, as means over directions and each element's atoms, are 6.12 for Bi, 6.39 for Sb and −4.12 for Te.", "Spin–orbit coupling more than halves the gap in r²SCAN+rVV10, so these values, which leave it out, may be far off."]}, "run_times": {"this_property": ["r²SCAN+rVV10 finite-difference Γ-point phonons with their ground state (20 atoms, 108 k-points): 9.2 min on 16 vCPUs (AMD EPYC).", "r²SCAN DFPT permittivity and Born charges with their ground state (20 atoms, 108 k-points, 108-point k-mesh for the density and further k-points of its own for the field's response): 6.7 min on 16 vCPUs (AMD EPYC).", "Together these used 4.2 vCPU-hours."]}}